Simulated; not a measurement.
{"formula": "Ba2HTeF", "space_group": "I-4m2", "property": "band gap", "method": {"name": "HSE06, without phonons or spin–orbit coupling, but for the values that name the coupling", "program": "dft", "known_error": "In our tests on 150 semiconductors to which it gave 1 to 4 eV, HSE06 missed the measured gap by 0.3 eV on average, and was up to about 1 eV too narrow in ionic ones."}, "notes": ["The change that spin–orbit coupling makes to the gap is from HSE06 made self-consistent with it.", "In our tests on 16 gaps under 4 eV, HSE06 with the coupling was 0.2 eV narrower than measured on average, and it can be 1 eV narrower in an ionic crystal.", "Coordinates of k are in the reciprocal axes of the conventional cell."], "values": {"band_gap_eV": 2.69, "gap_type": "direct", "valence_top_at": "zone-boundary point k = (0, 0, 1)", "conduction_bottom_at": "zone-boundary point k = (0, 0, 1)", "least_direct_gap_eV": 2.69, "band_gap_with_spin_orbit_eV": 2.42, "least_direct_gap_with_spin_orbit_eV": 2.42}, "structure": {"cell": {"a": 4.375, "c": 13.754}, "sites": [["Ba", "4e", 0, 0, 0.3572], ["H", "2c", 0, 0.5, 0.25], ["Te", "2a", 0, 0, 0], ["F", "2d", 0, 0.5, 0.75]], "relaxed_in": "r²SCAN+rVV10", "starting_structure": "a calculated one from the Alexandria database"}, "ground_state": {"method": "r²SCAN+rVV10", "program": "dft", "energy_above_hull_meV_per_atom": 0, "band_gap_eV": 2.2, "band_gap_with_spin_orbit_eV": 1.96, "magnetic_order": "none"}, "notes_on_the_results": {"notes": ["The valence bands are as high at a point near k = (0.25, 0, 1), to within 0.01 eV."]}, "run_times": {"this_property": ["HSE06 single point with band energies, 2 runs (5 atoms): 6 s (32 k-points, bands at 1 k-point) and 10 s (64 k-points, bands at 2 k-points) on 16 vCPUs (Intel Xeon).", "HSE06+SOC single point with band energies (5 atoms, 32 k-points, bands at 1 k-point): 40 s on 16 vCPUs (Intel Xeon).", "Together these used 15 vCPU-minutes."]}}